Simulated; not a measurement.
{"subject": "α-Ga₂O₃ with Ta on 1.56% of the Ga sites (6.5×10²⁰ cm⁻³)", "series": ["Dopants on 1.56% of the Ga sites of α-Ga₂O₃ (6.5×10²⁰ cm⁻³)", "Ta on Ga in α-Ga₂O₃"], "host": {"name": "α-Ga₂O₃", "space_group": "R-3c", "conventional_vectors_ang": {"a": [4.986, 0.0, 0.0], "b": [-2.493, 4.318, 0.0], "c": [0.0, 0.0, 13.444]}, "about": "Its lattice was relaxed beforehand in our DFT code, with r²SCAN.", "conduction_edge_at": "Γ", "valence_edge_at": "0.45 of the way from Γ to X"}, "cell": {"about": "One neutral dopant in a periodic cell with the undoped lattice, so the dopants form an ordered array, all of them substitutional, with no pairs, clusters or compensating defects. It doesn't show whether so much can be dissolved, or how much of it would be active in a real sample. In particular, one neutral dopant can't form a negative DX centre by taking another's electron.", "formula": "Ga63O96Ta", "nearest_dopants_apart_ang": 12.4, "vectors_ang": [[9.971, 5.757, 4.481], [-9.971, 5.757, 4.481], [0.0, -11.514, 4.481]]}, "structure": {"method": "r²SCAN in VASP 6.6.1 (our patched build), on a k-mesh of 2×2×2, shifted off Γ, with our own optimiser. PBEsol first relaxed 6 starts with no symmetry in a cell of 80 atoms: the dopant on its site, with its neighbours moved out or in, with a bond broken in either of two ways, and shaken. r²SCAN then relaxed the lowest few there, each with the symmetry that it nearly had, and the best once more with no symmetry and a bond stretched. That search was repeated in a cell of 40 atoms, where free electrons cost more, and its best form, if new, was tried too. The lowest, and up to five others that might be lower at this concentration, were then relaxed in this cell. A form with less symmetry is taken only if it's lower by about 0.03 eV. In r²SCAN, a dopant whose valence differs from the replaced atom's began with a moment, and unless one is given lost it, or was lower without it. A hybrid's own relaxation, which wasn't run, might trap a carrier that this leaves free.", "known_error": "The search can miss a lower form for a dopant with two or more spare electrons. ", "site": "Ga site, beside 6 O", "point_group": "1", "keeps_the_site's_symmetry": false, "dopant's_move_ang": 0.05, "bonds_ang": ["O 1.920", "O 2.014", "O 2.036", "O 2.087", "O 2.091", "O 2.116"], "moment_bohr_magnetons": 1.01, "the_replaced_atom's_bonds_ang": ["O 1.927", "O 1.927", "O 1.927", "O 2.071", "O 2.071", "O 2.071"], "atoms_near_the_dopant_ang": ["Ta 0.000 0.000 0.000", "O 0.763 -1.523 -0.884", "O 0.973 1.546 -0.847", "O -1.831 0.154 -0.876", "O 1.526 0.081 1.421", "O -0.808 1.324 1.402", "O -0.800 -1.327 1.441", "Ga -0.040 0.020 2.927", "Ga -0.056 -2.935 0.613", "Ga 2.528 1.524 0.575", "Ga -2.586 1.495 0.569", "O -1.525 -2.841 -0.828", "O 3.217 0.175 -0.849", "Ga 2.527 -1.400 -1.726", "Ga -2.552 -1.438 -1.691", "O -1.774 2.769 -0.834", "Ga -0.051 2.939 -1.697", "O 1.713 -0.081 -3.081", "O -1.003 -1.413 -3.072", "O -0.788 1.597 -3.078", "Ga 2.476 -1.408 2.243", "O 1.691 -2.951 1.384", "Ga -0.031 2.919 2.240", "Ga -0.035 -2.880 -2.292", "Ga -2.558 -1.423 2.243", "Ga 2.479 1.499 -2.282", "Ga -2.541 1.467 -2.278", "O 1.698 3.045 1.398", "O -3.504 0.030 1.396", "Ga -0.030 0.032 -3.912", "O 0.951 -1.417 3.646", "O 0.723 1.602 3.639", "O -1.784 -0.097 3.646"], "other_forms": [{"energy_over_it_eV": 0.08, "site": "Ga site, beside 6 O", "point_group": "3", "keeps_the_site's_symmetry": true, "dopant's_move_ang": 0.03, "bonds_ang": ["O 1.951", "O 1.951", "O 1.951", "O 2.074", "O 2.074", "O 2.074"], "moment_bohr_magnetons": 0.5}], "notes": ["Another site or form lies close, and the other methods might prefer it."]}, "lattice_strain": {"method": "r²SCAN in VASP 6.6.1 (our patched build): the doped cell's stress, less the undoped cell's and corrected for the plane waves' cutoff and the forces left on its atoms, over the host's stiffness. This is the strain that would free the cell, to first order, averaged over the dopant's orientations. It includes the free carriers' own effect. The bands below are at the undoped lattice, and the gap's further change is the undoped host's under this strain, in r²SCAN.", "known_error": "Against measured lattices, for 17 dopants in Si, Ge, diamond, GaAs, GaSb and two oxides, the median error in the strain over the dopants' density was 0.25 Å³, or 9%, with every sign right, which passed our check. In those oxides, Nb's in SrTiO₃ was 1% too large, and Sn's in In₂O₃ 37% too small. It has no layered host.", "mean_linear_strain_percent": 0.285, "by_axis_percent": {"across c": 0.295, "along c": 0.266}, "linear_strain_over_the_dopants'_density_ang3": 4.4, "gap's_further_change_eV": -0.096}, "bands": {"method": "Each method is a self-consistent run in VASP 6.6.1 (our patched build) on the structure above, with a Gaussian smearing of 0.08 eV and no spin–orbit coupling. Our own script unfolds its orbitals by projecting them on the host's Bloch states. A doped cell's band edge is where most of the weight of the host's edge state has gone, so the dopant's own states may lie in the gap beyond it. Where the dopant splits degenerate states, an edge or valley is the mean of those that fold onto one k-point of the cell. Changes are from the same cell with no dopant, and an edge's own shift is against the mean potential at the cores of the host's atoms beyond the dopant's neighbours. A share on an atom is that of the weight within all the atoms' spheres. Carriers count as free where over half of their orbital (or 35%, if that gives a whole number of them) lies on the host's few states nearest the edge, or nearly all on its nearest dozen, and the edge itself holds some. Two filled orbitals that share one such state evenly count as one. The plane waves reach 430 eV, with the PAW files Ga_d_GW, O_GW and Ta_pv. The undoped host's Fermi surface for that many carriers comes from fine k-meshes of its primitive cell, in the same method, at 0 K, and gives the rigid bands' values. The unfolded band's shift and slope at one pair of k-points then give the values with the dopant, and those with the same carriers in a uniform background in its place. Those points lie away from the array's Bragg planes, on HSE06's surface for the nearest of 0.5, 1, 2 or 3 carriers in the cell. An ordered array also slows an orbital just by mixing in the host's states that it folds nearby, as a random alloy wouldn't. So the slope is divided by that which the same mixture of up to 14 of the nearest would have in the rigid bands. The Fermi level and the edges keep the array's repulsion between those states, except among nearly level ones, whose mean is taken. The optical mass is ne²/ε₀ωp², with ωp unscreened, so a measured plasma edge lies lower by about √ε∞. It has no enhancement by phonons. None of these functionals has the carriers' dynamical screening, which narrows a real doped crystal's gap, and only the hybrid has part of their exchange. The array folds host states near the conduction edge onto each other, and the dopant's self-consistent potential mixes them. The scattering potential is the root-mean-square matrix element between those that first become nearly level, about 1.04 eV from the edge and 0.59 Å⁻¹ apart, times the cell's volume. Where a second band is nearly level at the same wavevector, the mean includes the element with it too, which may be zero by symmetry. In the Born approximation the rate of scattering between them goes as its square. It isn't a mobility, and says nothing of scattering between other states. It's left out where the dopant mixes them strongly with further levels. Levels are from the doped cell's valence edge, and their ranges are over the k-points that were run. The dopant's own are the states with over a quarter of their weight on it, within the energies that were looked at.", "known_error": "The masses missed our check against measured plasma energies: for 10 pairs of host and dopant, HSE06's median error was 32%, and the meta-GGAs' 19 to 34%. In HSE06, Mo in In₂O₃ got no mass, and counts as a miss. P in Ge was within 1%, Sn in In₂O₃ about 10% too light, C in GaAs 45% too heavy, and Nb in SrTiO₃ 65% too light. Two labs' masses for Al in ZnO themselves differ by a factor of 1.8. The rise of the absorption edge, or of the Fermi level over the valence edge, missed our check: for 10 donors in oxides and GaN, HSE06's was always above the measured one, by a median of 0.24 eV, or 82%, and the meta-GGAs' by 0.23 to 0.29 eV. It had the right order in 39 of the 41 pairs of one lab's samples that differ by over 0.05 eV. The gap's narrowing by carriers missed our check: for Si in β-Ga₂O₃ and Zn in GaAs, HSE06 gave only about 12% of that inferred from measurements, and the meta-GGAs about 5%. Which of a dopant's carriers are bound, and its own levels, weren't checked against measurements, and one dopant in a cell can't be a mixture of charge states. Mo on 6.25% of In₂O₃'s In sites has no free electrons here in HSE06, though measured Mo-doped films have 2 to 5×10²⁰ cm⁻³. In our tests on F in ZnO and Al in Si, a cutoff of 620 eV with finer grids moved the meta-GGAs' change of gap, Fermi level and mass by at most 1%. For Al in 54 atoms of Si, a finer k-mesh moved HSE06's by 3%, 1% and under 1%. The array's shape matters. For 147 dopants in two shapes of cell, scaled to one concentration, r²SCAN's change of gap differed by a median of 0.012 eV (28% of it), and for one in ten by over 0.04 eV, or more than its own size. Between two shapes of cell, for 120 donors and acceptors in r²SCAN, the dopant's effect on the Fermi level differed by a median of 0.006 eV (2% of its depth), and for one in ten by over 0.04 eV (9%). Its effect on the mass differed by under 4% of the mass for nine in ten. ", "r²SCAN, a meta-GGA": {"k_mesh": "2×2×2, shifted off Γ", "spin": "It was started with a moment, and the array's moments are all parallel. An edge's level is the two spins' mean.", "outcome": "Each dopant gives 1 free electron to the host's conduction band, or 6.5×10²⁰ cm⁻³.", "moment_bohr_magnetons": {"cell": 1.01, "in_the_dopant's_sphere": 0.72, "in_its_neighbours'": 0.03}, "undoped_gap_eV": 3.513, "gap_change_eV": 0.044, "conduction_edge": {"shift_eV": 0.015, "weight_kept_percent": 99, "on_the_dopant_percent": 0.3, "minority_spin_over_majority_eV": 0.008}, "valence_edge": {"shift_eV": -0.029, "weight_kept_percent": 97, "on_the_dopant_percent": 0.0, "minority_spin_over_majority_eV": 0.002}, "free_electrons": {"with_the_dopant": {"fermi_level_above_the_conduction_edge_eV": 0.869, "fermi_level_above_the_valence_edge_eV": 4.426, "optical_mass_in_electron_masses": 0.381, "unscreened_plasma_energy_eV": 1.53}, "undoped_in_a_uniform_background": {"gap_change_eV": -0.009, "fermi_level_above_the_conduction_edge_eV": 0.885, "optical_mass_in_electron_masses": 0.373, "unscreened_plasma_energy_eV": 1.55}, "undoped_with_rigid_bands": {"fermi_level_above_the_conduction_edge_eV": 0.883, "optical_mass_in_electron_masses": 0.373, "optical_mass_by_axis": {"across c": 0.368, "along c": 0.384}, "unscreened_plasma_energy_eV": 1.55, "states_at_the_fermi_level_per_eV_cm3": 1.3e+21}, "rigid_bands'_change_with_spin_orbit_coupling": {"fermi_level's_depth_eV": 0.0, "optical_mass_percent": 0}}, "band_at_the_fermi_surface": {"slope_over_the_undoped_band's": 0.98, "with_only_the_seven_nearest_put_down_to_the_array": 0.98, "with_the_array's_own_slowing": 0.98, "weight_kept_percent": 98, "on_the_dopant_percent": 0.8, "mostly_in_its_shell": "d", "on_the_replaced_atom_when_undoped_percent": 0.8}, "scattering_potential_for_electrons_eV_ang3": 30.0, "dopant's_own_levels": [{"shell": "d", "lies": "in the conduction band", "spin": "majority", "mean_eV": 4.02, "range_eV": [4.02, 4.02], "filled_percent": 100, "on_the_dopant_percent": 75}, {"shell": "d", "lies": "in the conduction band", "spin": "majority", "mean_eV": 4.9, "range_eV": [4.82, 5.01], "filled_percent": 0, "on_the_dopant_percent": 71}, {"shell": "d", "lies": "in the conduction band", "spin": "minority", "mean_eV": 5.3, "range_eV": [5.2, 5.4], "filled_percent": 0, "on_the_dopant_percent": 68}, {"shell": "d", "lies": "in the conduction band", "spin": "minority", "mean_eV": 5.84, "range_eV": [5.74, 5.9], "filled_percent": 0, "on_the_dopant_percent": 48}], "energies_looked_at_eV": [-1.2, 7.1]}, "TASK, a meta-GGA made for band gaps": {"k_mesh": "2×2×2, shifted off Γ", "spin": "It was started with a moment, and the array's moments are all parallel. An edge's level is the two spins' mean.", "outcome": "The run's coarse k-mesh counts 1.00 free electrons for each dopant, but our finer estimate is unreliable here, so they are given no number, Fermi level or mass.", "moment_bohr_magnetons": {"cell": 1.07, "in_the_dopant's_sphere": 0.79, "in_its_neighbours'": -0.04}, "undoped_gap_eV": 4.573, "gap_change_eV": 0.036, "conduction_edge": {"shift_eV": 0.008, "weight_kept_percent": 99, "on_the_dopant_percent": 0.5, "minority_spin_over_majority_eV": 0.013}, "valence_edge": {"shift_eV": -0.028, "weight_kept_percent": 97, "on_the_dopant_percent": 0.0, "minority_spin_over_majority_eV": 0.001}, "impurity_bands_in_the_gap": [{"spin": "majority", "mean_eV": 4.31, "range_eV": [4.31, 4.31], "filled_percent": 100, "on_the_dopant_percent": 78, "on_its_neighbours_percent": 12, "can_hold_electrons": 1}], "dopant's_own_levels": [{"shell": "d", "lies": "in the gap", "spin": "majority", "mean_eV": 4.31, "range_eV": [4.31, 4.31], "filled_percent": 100, "on_the_dopant_percent": 78}, {"shell": "d", "lies": "in the conduction band", "spin": "majority", "mean_eV": 5.45, "range_eV": [5.37, 5.5], "filled_percent": 0, "on_the_dopant_percent": 77}, {"shell": "d", "lies": "in the conduction band", "spin": "minority", "mean_eV": 6.21, "range_eV": [6.02, 6.34], "filled_percent": 0, "on_the_dopant_percent": 69}, {"shell": "d", "lies": "in the conduction band", "spin": "minority", "mean_eV": 6.76, "range_eV": [6.7, 6.86], "filled_percent": 0, "on_the_dopant_percent": 50}], "energies_looked_at_eV": [-1.2, 8.1]}, "LAK, a meta-GGA made for gaps and bonding": {"k_mesh": "2×2×2, shifted off Γ", "spin": "It was started with a moment, and the array's moments are all parallel. An edge's level is the two spins' mean.", "outcome": "Each dopant gives 1 free electron to the host's conduction band, or 6.5×10²⁰ cm⁻³.", "moment_bohr_magnetons": {"cell": 1.03, "in_the_dopant's_sphere": 0.73, "in_its_neighbours'": 0.03}, "undoped_gap_eV": 3.834, "gap_change_eV": 0.043, "conduction_edge": {"shift_eV": 0.015, "weight_kept_percent": 96, "on_the_dopant_percent": 1.8, "minority_spin_over_majority_eV": 0.012}, "valence_edge": {"shift_eV": -0.029, "weight_kept_percent": 97, "on_the_dopant_percent": 0.0, "minority_spin_over_majority_eV": 0.002}, "free_electrons": {"with_the_dopant": {"fermi_level_above_the_conduction_edge_eV": 0.852, "fermi_level_above_the_valence_edge_eV": 4.73, "optical_mass_in_electron_masses": 0.384, "unscreened_plasma_energy_eV": 1.53}, "undoped_in_a_uniform_background": {"gap_change_eV": -0.007, "fermi_level_above_the_conduction_edge_eV": 0.865, "optical_mass_in_electron_masses": 0.376, "unscreened_plasma_energy_eV": 1.54}, "undoped_with_rigid_bands": {"fermi_level_above_the_conduction_edge_eV": 0.864, "optical_mass_in_electron_masses": 0.376, "optical_mass_by_axis": {"across c": 0.37, "along c": 0.388}, "unscreened_plasma_energy_eV": 1.54, "states_at_the_fermi_level_per_eV_cm3": 1.3e+21}}, "band_at_the_fermi_surface": {"slope_over_the_undoped_band's": 0.98, "with_only_the_seven_nearest_put_down_to_the_array": 0.98, "with_the_array's_own_slowing": 0.98, "weight_kept_percent": 98, "on_the_dopant_percent": 0.8, "mostly_in_its_shell": "d", "on_the_replaced_atom_when_undoped_percent": 0.9}, "scattering_potential_for_electrons_eV_ang3": 31.0, "dopant's_own_levels": [{"shell": "d", "lies": "in the conduction band", "spin": "majority", "mean_eV": 3.98, "range_eV": [3.98, 3.98], "filled_percent": 100, "on_the_dopant_percent": 77}, {"shell": "d", "lies": "in the conduction band", "spin": "majority", "mean_eV": 5.16, "range_eV": [5.09, 5.27], "filled_percent": 0, "on_the_dopant_percent": 71}, {"shell": "d", "lies": "in the conduction band", "spin": "minority", "mean_eV": 5.59, "range_eV": [5.51, 5.69], "filled_percent": 0, "on_the_dopant_percent": 70}, {"shell": "d", "lies": "in the conduction band", "spin": "minority", "mean_eV": 6.29, "range_eV": [6.26, 6.3], "filled_percent": 0, "on_the_dopant_percent": 65}], "energies_looked_at_eV": [-1.2, 7.4]}, "no_result": {"HSE06": "It wasn't run in this cell."}, "agreement": "The methods that give one agree on the number of free carriers. At the undoped lattice the gap widens in r²SCAN, TASK and LAK. Against the rigid bands', the optical mass changes by no more than 8% in r²SCAN and LAK."}, "run_times": ["PBEsol relaxation of a doped cell in VASP, 6 runs (80 atoms): 285 to 749 s each on 16 vCPUs (AMD EPYC, Intel Xeon).", "r²SCAN relaxation of a doped cell in VASP, 10 runs (40 to 160 atoms): 788 to 7,820 s each on 32 vCPUs (AMD EPYC, Intel Xeon).", "PBEsol relaxation of a doped cell in VASP, 6 runs (40 atoms): 109 to 362 s each on 8 vCPUs (AMD EPYC, Intel Xeon).", "r²SCAN bands of the doped cell in VASP (160 atoms): 4,171 s on 32 vCPUs (AMD EPYC).", "r²SCAN bands of the undoped cell in VASP (160 atoms): 1,149 s on 32 vCPUs (Intel Xeon).", "r²SCAN bands of the undoped cell with carriers in a uniform background in VASP (160 atoms): 1,470 s on 32 vCPUs (AMD EPYC).", "TASK bands of the doped cell in VASP (160 atoms): 10,161 s on 32 vCPUs (Intel Xeon).", "TASK bands of the undoped cell in VASP (160 atoms): 1,500 s on 32 vCPUs (Intel Xeon).", "TASK bands of the undoped cell with carriers in a uniform background in VASP (160 atoms): 1,316 s on 32 vCPUs (AMD EPYC).", "LAK bands of the doped cell in VASP (160 atoms): 2,857 s on 32 vCPUs (Intel Xeon).", "LAK bands of the undoped cell in VASP (160 atoms): 1,564 s on 32 vCPUs (AMD EPYC).", "LAK bands of the undoped cell with carriers in a uniform background in VASP (160 atoms): 1,156 s on 32 vCPUs (AMD EPYC).", "r²SCAN stress of the doped cell in VASP (160 atoms): 3,235 s on 32 vCPUs (AMD EPYC).", "r²SCAN stress of the undoped cell in VASP (160 atoms): 1,214 s on 32 vCPUs (AMD EPYC)."]}